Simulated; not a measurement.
{"property": "hyperfine couplings of a paramagnetic defect, as ESR and ENDOR would see them", "host": "α-quartz SiO₂", "formula": "SiO2", "defect": "an interstitial C", "symbol": "C_i", "charge": -1, "spin_S": "1/2", "method": "Every coupling is calculated by DFT, and not measured, in the plane-wave PAW program VASP 6.6.1 (a patched build), with the tensors as in Szász, Hornos, Marsman and Gali (Phys. Rev. B 88, 075202). Each is under its method's name: the screened hybrid HSE06; DD-PBE0, an unscreened hybrid with a share of 1/ε∞ = 0.417 of exact exchange (with ε∞ from r²SCAN in our DFT code); the meta-GGA r²SCAN; or the GGA PBEsol. With less exact exchange a trapped carrier tends to spread further. The cell has 144 sites, on r²SCAN's lattice from our DFT code, with the Γ point alone, a cutoff of 400 eV and the PAW files C, O and Si_GW. The starting structure and the spin came from an earlier search over sites, shapes and spins, in r²SCAN and HSE06 in our DFT code. HSE06 relaxed it at that spin, aiming at forces under 0.05 eV/Å. Each method was then made self-consistent at that one structure and spin, from HSE06's orbitals. The contact term includes VASP's perturbative term for the core's polarisation at C and O, which VASP finds with a GGA's potential in every method. It leaves out the frozen core's polarisation at Si. The calculation is scalar-relativistic, with no spin–orbit coupling, and so has no g shift and no orbital term. It has no vibrations either. Nuclear spins, moments and abundances are from EasySpin's table, after Stone (IAEA INDC(NDS)-0658 and 0650).", "lab_check": "For nuclei other than transition-metal guests' own, the method passed its check against 73 measured couplings of 45 centres: HSE06's median error in a coupling's size was 7%, with 65 within 30%. DD-PBE0's was 7%, r²SCAN's 10% and PBEsol's 19%. HSE06's median error in 16 measured quadrupole couplings' sizes was 8%, and 58 of 71 centres had the point group of their source's model. Signs weren't checked, and many of the measured values were read from abstracts or from others' tables. Another 8 measured centres have no finished calculation.", "known_error": "In tests in HSE06 on a few centres, the largest coupling of the atom with the most spin changed by up to 7% in a cell twice as large (5 centres, in SiC, AlN, Si₃N₄ and HfO₂), by up to 3% with a higher cutoff and finer grids (9 centres), and by under 1% when relaxed further (10). In the first two of those tests, weaker couplings changed by up to 11% and 6%. All of those were at the Γ point. For five more centres in smaller cells of InGaZnO₄, In₂O₃ and ZnO, three of them at a mean-value point, the higher cutoff and finer grids changed none by over 4%. In narrower gaps the spin reaches further, and the errors are larger: for Se⁺ in Si, in PBEsol, 512 sites on a mesh changed the nearest Si's coupling by about 20%, and a weaker one by over a factor of two. Each PAW file was tested on a few small radicals or free ions, against all-electron X2C in PySCF in the same functional, with the coupling's operator by our own code. Each isotope below has VASP's error in a for the worst test with s-like spin, and for the worst with pure p or d spin, whose a comes from polarisation alone, where there was such a test. Those errors are percentages of the all-electron HSE06 value, and a positive one lies on the side away from zero. With p or d spin, much of r²SCAN's and PBEsol's difference from HSE06 in a is this error in the core's treatment, so b and the atoms' spins compare the functionals more fairly. The field gradients weren't tested in that way. Quadrupole couplings of B, Zn, Ga, Ge and In may be somewhat off. Searching 47 defects again, with three times the random moves, found a state that was over 0.1 eV lower at 5 of their 154 stable charges (3%), all in oxides.", "definitions": "Couplings are for H = S·A·I, with the state's whole spin S, and include the sign of the isotope's magnetic moment. The isotropic part a is the contact term. The axial part b is half of the dipolar principal value of largest size, so an axial tensor has a + 2b along its axis and a − b across it. At g = 2, 28.0 MHz splits a line by 1 mT. Vzz is the electric field gradient's principal value of largest size, and η is |Vxx − Vyy|/|Vzz|. In the methods other than HSE06, b and Vzz are from the principal values whose axes lie nearest to HSE06's. An atom's spin is the net spin, in electrons, of all the space that is nearer to it than to any other atom, so a vacancy's is shared among its neighbours. The parts by angular momentum are those within its PAW sphere, which misses much of a diffuse orbital and can take in some of a neighbour's. Places are in Å from the defect's middle. They and the axes are in the Cartesian frame of the primitive cell below. A small v is a vacancy.", "structure_in_HSE06": {"in_words": "One O lies between the sites, with 1 C at 1.33 Å, 1 Si at 1.84 Å and 1 O at 2.35 Å. One C lies 0.31 Å from a 2-fold site of O, with 1 O at 1.33 Å and 2 Si at 1.81 Å. Those two atoms are 1.33 Å apart.", "atoms_as_element_x_y_z_spin": ["O 0.31 0.52 0.29 0.21", "C -0.31 -0.52 -0.29 0.61", "Si 0.16 -2.18 0.26 0.04", "Si -1.36 -0.02 -1.67 0.03", "Si 0.19 1.68 1.70 0.01"]}, "spin_on_all_atoms_by_element": {"HSE06": {"C": 0.61, "O": 0.3, "Si": 0.09}, "DD-PBE0": {"C": 0.64, "O": 0.28, "Si": 0.08}, "r²SCAN": {"C": 0.61, "O": 0.3, "Si": 0.08}, "PBEsol": {"C": 0.57, "O": 0.34, "Si": 0.1}}, "isotopes": {"¹³C": {"I": "1/2", "γ/2π_MHz/T": 10.708, "natural_abundance_percent": 1.07, "tests_on_radicals": {"with s-like spin": {"all_electron_a_in_HSE06_MHz": 288, "VASP's_error_percent": {"HSE06": 1, "r²SCAN": 9, "PBEsol": 5}}, "with pure p spin": {"all_electron_a_in_HSE06_MHz": 83.2, "VASP's_error_percent": {"HSE06": 5, "r²SCAN": 40, "PBEsol": 19}}, "VASP's_error_in_b_in_HSE06_percent": 3}}, "¹⁷O": {"I": "5/2", "γ/2π_MHz/T": -5.774, "Q_barn": -0.0256, "natural_abundance_percent": 0.038, "tests_on_radicals": {"with s-like spin": {"all_electron_a_in_HSE06_MHz": -275, "VASP's_error_percent": {"HSE06": 3, "r²SCAN": 15, "PBEsol": 6}}, "with pure p spin": {"all_electron_a_in_HSE06_MHz": -58.8, "VASP's_error_percent": {"HSE06": 5, "r²SCAN": 69, "PBEsol": 19}}, "VASP's_error_in_b_in_HSE06_percent": 2}}, "²⁹Si": {"I": "1/2", "γ/2π_MHz/T": -8.465, "natural_abundance_percent": 4.6832, "tests_on_radicals": {"with s-like spin": {"all_electron_a_in_HSE06_MHz": -416, "VASP's_error_percent": {"HSE06": 1, "r²SCAN": -5, "PBEsol": 2}}, "with pure p spin": {"all_electron_a_in_HSE06_MHz": -145, "VASP's_error_percent": {"HSE06": 3, "r²SCAN": -15, "PBEsol": 8}}, "VASP's_error_in_b_in_HSE06_percent": -1}}}, "about_the_shells": "No symmetry was imposed on the runs. The approximate point group has those of the crystal's operations that keep the nearby atoms within 0.07 Å (0.2 Å in a flexible network, if its bonds match), and the main spins and their couplings within 15%, in HSE06 or on a mesh if one was run. Spins and tensors are averaged over it, since the supercell and its k-point often have less symmetry than the defect. Where they split like nuclei by more than that, the group found is too low. A shell is the nuclei of one element that lie about as far from the defect's middle and whose principal values match within about 5% of the largest, by symmetry or by chance. Its values are their mean, and its place, neighbours and axis are those of one of them. Only the defect's own atoms, those with the most spin and the most strongly coupled are given, and none that lies nearly as close to the defect's image in the next cell. The values are for one frozen structure, whose spin can be gathered on fewer atoms than ESR finds. A real centre that hops or tunnels between like distortions shows their average, and one on another of the host's sites may differ.", "approximate_point_group": "C1", "shells": [{"nucleus": "¹³C", "count": 1, "role": "the defect's own and the one with the most spin in HSE06", "place_Å": "-0.31 -0.52 -0.29", "neighbours": "1 O at 1.33 Å and 2 Si at 1.81 Å", "spin_on_each_atom": {"HSE06": 0.612, "DD-PBE0": 0.636, "r²SCAN": 0.614, "PBEsol": 0.566}, "spin_in_its_sphere_in_HSE06": {"s": 0.016, "p": 0.289}, "isotropic_a_MHz": {"HSE06": 39.5, "DD-PBE0": 50.2, "r²SCAN": 80.6, "PBEsol": 22.6}, "core's_part_of_a_in_HSE06_MHz": -63.4, "axial_b_MHz": {"HSE06": 55.6, "DD-PBE0": 57.4, "r²SCAN": 58.5, "PBEsol": 50.6}, "principal_values_in_HSE06_MHz": [151, -16.2, -16.0], "axis_of_b_in_HSE06": "0.79 -0.01 -0.62"}, {"nucleus": "¹⁷O", "count": 1, "role": "the defect's own", "place_Å": "0.31 0.52 0.29", "from_the_nearest_atom_with_the_most_spin_Å": 1.33, "neighbours": "1 C at 1.33 Å and 1 Si at 1.84 Å", "spin_on_each_atom": {"HSE06": 0.206, "DD-PBE0": 0.196, "r²SCAN": 0.203, "PBEsol": 0.22}, "spin_in_its_sphere_in_HSE06": {"s": 0.005, "p": 0.167}, "isotropic_a_MHz": {"HSE06": -36.0, "DD-PBE0": -40.9, "r²SCAN": -49.4, "PBEsol": -26.9}, "core's_part_of_a_in_HSE06_MHz": 29.4, "axial_b_MHz": {"HSE06": -37.2, "DD-PBE0": -36.4, "r²SCAN": -36.0, "PBEsol": -37.4}, "principal_values_in_HSE06_MHz": [-110, 2.01, 0.41], "axis_of_b_in_HSE06": "0.83 0.02 -0.56", "quadrupole_coupling_eQVzz/h_MHz": {"HSE06": -9.4, "DD-PBE0": -9.65, "r²SCAN": -9.45, "PBEsol": -8.8}, "η_in_HSE06": 0.97}, {"nucleus": "²⁹Si", "count": 2, "place_Å": "0.16 -2.18 0.26", "from_the_nearest_atom_with_the_most_spin_Å": 1.81, "neighbours": "3 O at 1.62 to 1.63 Å and 1 C at 1.81 Å", "spin_on_each_atom": {"HSE06": 0.035, "DD-PBE0": 0.033, "r²SCAN": 0.032, "PBEsol": 0.038}, "spin_in_its_sphere_in_HSE06": {"s": -0.005, "p": 0.002, "d": 0.012}, "isotropic_a_MHz": {"HSE06": 43.8, "DD-PBE0": 49.6, "r²SCAN": 44.9, "PBEsol": 35.0}, "axial_b_MHz": {"HSE06": -3.09, "DD-PBE0": -3.05, "r²SCAN": -3.12, "PBEsol": -3.18}, "principal_values_in_HSE06_MHz": [47.6, 46.1, 37.6], "axis_of_b_in_HSE06": "0.70 0.22 -0.68"}, {"nucleus": "²⁹Si", "count": 1, "place_Å": "0.19 1.68 1.70", "from_the_nearest_atom_with_the_most_spin_Å": 3.01, "neighbours": "5 O at 1.64 to 1.84 Å", "spin_on_each_atom": {"HSE06": 0.014, "DD-PBE0": 0.013, "r²SCAN": 0.014, "PBEsol": 0.015}, "spin_in_its_sphere_in_HSE06": {"s": 0.004, "p": 0.007, "d": 0.003}, "isotropic_a_MHz": {"HSE06": -34.3, "DD-PBE0": -30.7, "r²SCAN": -36.9, "PBEsol": -41.0}, "axial_b_MHz": {"HSE06": -3.23, "DD-PBE0": -3.07, "r²SCAN": -3.24, "PBEsol": -3.42}, "principal_values_in_HSE06_MHz": [-40.7, -31.1, -30.9], "axis_of_b_in_HSE06": "0.05 0.72 0.70"}, {"nucleus": "¹⁷O", "count": 1, "place_Å": "-0.47 0.53 -2.91", "from_the_nearest_atom_with_the_most_spin_Å": 2.83, "neighbours": "2 Si at 1.60 to 1.63 Å", "spin_on_each_atom": {"HSE06": 0.014, "DD-PBE0": 0.013, "r²SCAN": 0.015, "PBEsol": 0.016}, "spin_in_its_sphere_in_HSE06": {"s": 0.001, "p": 0.008}, "isotropic_a_MHz": {"HSE06": -10.8, "DD-PBE0": -10.8, "r²SCAN": -12.0, "PBEsol": -10.8}, "core's_part_of_a_in_HSE06_MHz": 1.2, "axial_b_MHz": {"HSE06": -1.95, "DD-PBE0": -1.89, "r²SCAN": -2.22, "PBEsol": -2.09}, "principal_values_in_HSE06_MHz": [-14.7, -8.91, -8.81], "axis_of_b_in_HSE06": "0.42 -0.51 0.75", "quadrupole_coupling_eQVzz/h_MHz": {"HSE06": -5.01, "DD-PBE0": -5.11, "r²SCAN": -4.76, "PBEsol": -4.72}, "η_in_HSE06": 0.28}, {"nucleus": "¹⁷O", "count": 1, "place_Å": "-0.82 -2.76 1.42", "from_the_nearest_atom_with_the_most_spin_Å": 2.87, "neighbours": "2 Si at 1.61 to 1.63 Å", "spin_on_each_atom": {"HSE06": 0.02, "DD-PBE0": 0.019, "r²SCAN": 0.021, "PBEsol": 0.022}, "spin_in_its_sphere_in_HSE06": {"s": 0.001, "p": 0.013}, "isotropic_a_MHz": {"HSE06": -6.07, "DD-PBE0": -6.26, "r²SCAN": -6.92, "PBEsol": -6.07}, "core's_part_of_a_in_HSE06_MHz": 2.35, "axial_b_MHz": {"HSE06": -3.21, "DD-PBE0": -3.1, "r²SCAN": -3.56, "PBEsol": -3.45}, "principal_values_in_HSE06_MHz": [-12.5, -2.91, -2.82], "axis_of_b_in_HSE06": "-0.10 0.89 -0.44", "quadrupole_coupling_eQVzz/h_MHz": {"HSE06": -5.04, "DD-PBE0": -5.13, "r²SCAN": -4.79, "PBEsol": -4.77}, "η_in_HSE06": 0.27}, {"nucleus": "¹⁷O", "count": 1, "place_Å": "-2.30 1.20 -1.13", "from_the_nearest_atom_with_the_most_spin_Å": 2.76, "neighbours": "2 Si at 1.62 to 1.63 Å", "spin_on_each_atom": {"HSE06": 0.013, "DD-PBE0": 0.012, "r²SCAN": 0.014, "PBEsol": 0.015}, "spin_in_its_sphere_in_HSE06": {"s": 0.001, "p": 0.009}, "isotropic_a_MHz": {"HSE06": -4.43, "DD-PBE0": -4.47, "r²SCAN": -5.23, "PBEsol": -4.54}, "core's_part_of_a_in_HSE06_MHz": 1.5, "axial_b_MHz": {"HSE06": -2.19, "DD-PBE0": -2.09, "r²SCAN": -2.52, "PBEsol": -2.43}, "principal_values_in_HSE06_MHz": [-8.81, -2.29, -2.19], "axis_of_b_in_HSE06": "-0.30 0.74 -0.60", "quadrupole_coupling_eQVzz/h_MHz": {"HSE06": -5.07, "DD-PBE0": -5.17, "r²SCAN": -4.81, "PBEsol": -4.78}, "η_in_HSE06": 0.29}, {"nucleus": "¹⁷O", "count": 1, "place_Å": "0.16 -3.26 -0.96", "from_the_nearest_atom_with_the_most_spin_Å": 2.87, "neighbours": "2 Si at 1.61 to 1.63 Å", "spin_on_each_atom": {"HSE06": 0.011, "DD-PBE0": 0.011, "r²SCAN": 0.012, "PBEsol": 0.013}, "spin_in_its_sphere_in_HSE06": {"p": 0.006}, "isotropic_a_MHz": {"HSE06": -3.67, "DD-PBE0": -3.54, "r²SCAN": -4.22, "PBEsol": -3.72}, "core's_part_of_a_in_HSE06_MHz": 1.01, "axial_b_MHz": {"HSE06": -1.53, "DD-PBE0": -1.47, "r²SCAN": -1.75, "PBEsol": -1.67}, "principal_values_in_HSE06_MHz": [-6.73, -2.26, -2.01], "axis_of_b_in_HSE06": "0.35 0.91 -0.22", "quadrupole_coupling_eQVzz/h_MHz": {"HSE06": -5.25, "DD-PBE0": -5.34, "r²SCAN": -4.99, "PBEsol": -4.96}, "η_in_HSE06": 0.27}], "agreement_between_methods": {"about": "Each is against HSE06. The overlap is 1 − Σ|s − s′|/Σ(|s| + |s′|) over all atoms, and is 1 where their spins are the same. The counts and the mean are over the shells above that have a principal value of 5 MHz or more in HSE06, and the mean is of the changes' sizes, in the principal value whose axis lies nearest to that of HSE06's largest.", "DD-PBE0": {"overlap_of_the_atoms'_spins": 0.98, "shells_with_the_same_sign_of_a": "8 of 8", "same_strongest_shell": true, "mean_change_in_the_largest_principal_value_percent": 5}, "r²SCAN": {"overlap_of_the_atoms'_spins": 0.99, "shells_with_the_same_sign_of_a": "8 of 8", "same_strongest_shell": true, "mean_change_in_the_largest_principal_value_percent": 13}, "PBEsol": {"overlap_of_the_atoms'_spins": 0.95, "shells_with_the_same_sign_of_a": "8 of 8", "same_strongest_shell": true, "mean_change_in_the_largest_principal_value_percent": 10}}, "host_crystal": {"space_group": "P3_221", "primitive_cell_Å": ["4.9192 0.0000 0.0000", "-2.4596 4.2602 0.0000", "0.0000 0.0000 5.4160"], "supercell_matrix": [[-2, 1, 0], [-2, -3, 0], [2, 1, 2]], "nearest_image_Å": 13}, "run_times": ["a rough start in PBEsol or PBEsol+U, an HSE06 relaxation, and the couplings in HSE06 and then in the three other methods, in VASP (145 atoms): 5,283 s on 16 vCPUs (AMD EPYC)."]}